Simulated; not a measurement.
{"material": "amorphous SiO₂/largely crystalline HfO₂ with an oxide layer of 75% Be and 25% Mg", "family": "dipole layers between amorphous silica and largely crystalline hafnia", "design": {"dopant": "Be", "codopant": "Mg", "share": 25}, "added_cations_1e14_per_cm2": {"Be": 5.44, "Mg": 1.81}, "method": "Learned potentials made this structure. NEP89 quenched the two films, and PET-MAD relaxed them, and then, with every mass set to 25 u, melted the middle of the stack at 5000 K, held it at 3200 K for 4.5 ps, cooled it to 1400 K in 9 ps and then to 100 K, and relaxed it. r²SCAN at 500 eV (PAW, Γ point, dipole correction) then relaxed it for up to 12 steps, towards 0.12 eV/Å. Atoms tagged 0 stayed where the potentials put them, and those tagged 2 moved as one body. The undoped stacks' and crystalline oxides' values were calculated beforehand in the DFT code, with the same PAW files. A threshold shift is the vacuum step of a blank, which is the same stack with a layer of HfO₂, less this stack's.", "check_against_measurements": "This method missed its check: for six elements, differences between mean shifts were 0.32 V off, where 0.25 was allowed and predicting no change gives 0.44. That supports a large change's direction, and not its size. The other quantities are unchecked. No measured shift was compared for Be.", "limits": "There is no silicon channel, gate metal or fixed charge, and the layer was put at the interface by hand. The potentials have no explicit long-range electrostatics. PET-MAD's energies favour large dipoles more than r²SCAN's do, so it probably exaggerates differences between layers. The slab's free faces can set its gap. The melt's height is fixed by an assumed volume for each oxide, which the added thickness mostly repeats.", "note": "This is one small glass. Its step scatters from glass to glass by 0.6 to 1.2 V, depending on the layer, so only the mean of many is a prediction. A state's shares are as the DFT code divides it among the atoms, and another division would give other shares.", "zero_of_the_shifts": "The blank only adds HfO₂ to HfO₂, which should shift nothing, yet its vacuum step lies 0.26 ± 0.05 V from that of the stack with no layer, for an unknown cause. So the zero of these shifts is unsure by about that much, and those from the blank were mostly more negative than the measured ones.", "threshold_shift_of_all_cells_V": {"mean": 0.016, "standard_error": 0.08, "cells": 127, "mean_from_the_stack_with_no_layer": 0.277}, "r2SCAN": {"vacuum_step_hafnia_less_silica_eV": -1.111, "slab_gap_eV": 4.227, "highest_filled_state_shares": {"Si": 0.04, "O": 0.94, "Hf": 0.0, "Mg": 0.0, "Be": 0.02}, "lowest_empty_state_shares": {"Si": 0.38, "O": 0.57, "Hf": 0.02, "Mg": 0.0, "Be": 0.03}, "threshold_shift_V": -0.821, "largest_force_left_eV_per_angstrom": 0.098, "dopants": {"Be": {"effective_coordination_number": 3.25, "oxygen_bond_angstrom": 1.596, "share_of_its_oxygens_on_Si": 0.81, "share_of_its_oxygens_on_Hf": 0.25}, "Mg": {"effective_coordination_number": 4.02, "oxygen_bond_angstrom": 2.013, "share_of_its_oxygens_on_Si": 0.12, "share_of_its_oxygens_on_Hf": 0.88}}, "Si_O_Si_bridges": 40, "oxygens_on_one_Si": 15, "O_O_bonds": 0}, "structure_from_the_learned_potentials": {"cell_angstrom": [10.5, 10.5, 28.0], "elements": "Si O O O O Si Si O O O Si O Si O O Si Si O Si Si O O O O O O O Si O O Si O O O O O O O Si O Si Si O O Si O Si O O O O Si O O O O Si O O O Si O O Si O O Si O O Si Si Si O Hf Hf O O O O O O O O Hf O Hf O O O O O Hf O Hf O Hf O O O O O Hf Hf O O Hf Hf O O O O O Hf Hf O O O O Hf Hf O O O O Hf Hf O O O O Hf Hf O O Hf Hf O Hf Hf O O O Hf O Mg O Be O O Be Be Be Mg Be Be O O O O O", "tags": "0000010110110111001010101011001011000011011001010110110111100001101001002212221211111122212121211221211122121112221111221221121112222221122122111111111111111111", "positions_angstrom": [[2.89, 8.423, 5.943], [7.888, 6.806, 6.291], [8.286, 2.009, 7.269], [9.665, 8.575, 5.795], [4.387, 8.602, 5.367], [7.5, 6.194, 15.305], [6.776, 9.222, 8.824], [4.266, 4.509, 9.706], [10.233, 4.118, 12.804], [8.072, 8.752, 7.96], [9.912, 9.976, 11.946], [9.419, 5.935, 10.9], [1.938, 3.24, 7.01], [6.949, 0.22, 9.48], [6.266, 5.812, 14.311], [8.483, 5.013, 9.921], [1.843, 8.073, 8.484], [3.144, 2.26, 6.53], [9.129, 7.2, 11.855], [1.388, 6.0, 6.485], [5.947, 2.495, 10.629], [4.971, 0.527, 5.778], [1.034, 9.987, 11.816], [1.742, 9.541, 5.586], [7.0, 5.096, 10.472], [8.966, 5.626, 8.479], [7.594, 7.297, 12.264], [6.038, 2.695, 12.285], [0.643, 9.047, 7.943], [0.4, 2.81, 6.706], [10.007, 1.947, 10.251], [2.182, 4.626, 6.247], [5.049, 3.941, 12.586], [7.558, 2.987, 12.701], [7.006, 9.18, 5.532], [5.868, 2.868, 6.222], [1.496, 6.551, 8.016], [10.315, 5.756, 6.187], [2.158, 8.819, 11.628], [6.419, 8.124, 9.959], [8.16, 8.385, 6.366], [4.848, 10.409, 12.09], [3.16, 3.6, 16.708], [10.125, 0.452, 6.315], [8.85, 5.644, 6.856], [0.844, 2.394, 11.05], [0.329, 9.528, 6.405], [2.234, 8.384, 10.037], [4.987, 1.571, 8.281], [9.086, 3.383, 10.374], [1.997, 7.51, 12.484], [9.874, 1.693, 7.287], [9.332, 0.804, 11.185], [4.571, 0.304, 10.532], [2.157, 7.042, 5.507], [5.083, 6.735, 11.96], [6.203, 7.776, 11.567], [1.785, 4.753, 10.928], [9.508, 8.611, 11.148], [5.635, 9.435, 7.697], [4.702, 1.822, 6.689], [6.578, 3.609, 8.583], [3.113, 8.473, 7.56], [1.151, 3.658, 12.054], [9.451, 9.878, 13.49], [1.97, 3.516, 8.595], [2.747, 4.318, 9.743], [10.328, 1.296, 8.772], [8.047, 4.34, 6.392], [5.649, 1.186, 9.676], [7.188, 3.207, 7.114], [5.518, 9.542, 6.084], [3.452, 2.066, 20.805], [10.451, 0.595, 22.198], [2.809, 9.881, 14.8], [6.947, 2.065, 20.809], [5.196, 4.553, 22.575], [5.202, 6.994, 22.626], [6.652, 5.709, 16.681], [5.203, 9.802, 22.571], [8.86, 5.302, 14.977], [3.912, 0.946, 17.621], [8.027, 7.728, 15.413], [3.348, 9.673, 18.444], [4.704, 10.318, 14.994], [1.895, 6.986, 16.353], [10.448, 4.593, 20.618], [10.446, 7.316, 20.812], [10.457, 9.844, 20.614], [7.687, 3.299, 16.749], [1.704, 9.799, 22.569], [3.216, 4.65, 18.425], [3.449, 4.594, 20.619], [5.266, 1.248, 16.191], [10.449, 2.068, 20.812], [7.17, 4.43, 18.334], [10.436, 2.625, 16.806], [3.45, 7.314, 20.815], [8.697, 4.553, 22.573], [8.957, 5.48, 18.008], [6.954, 7.312, 20.806], [1.86, 2.079, 17.16], [9.641, 8.875, 15.208], [5.94, 9.258, 12.237], [1.704, 1.741, 22.621], [3.452, 0.595, 22.196], [4.863, 4.873, 15.704], [8.696, 6.997, 22.633], [6.895, 0.623, 17.122], [8.928, 8.246, 19.005], [8.492, 3.049, 19.03], [3.456, 9.839, 20.614], [6.95, 5.846, 22.202], [8.698, 3.183, 21.1], [0.072, 7.856, 17.039], [1.432, 5.81, 18.0], [2.938, 8.804, 16.569], [2.085, 1.005, 15.415], [6.948, 0.597, 22.2], [8.699, 8.433, 21.097], [8.837, 0.377, 18.922], [1.697, 4.549, 22.574], [8.704, 9.806, 22.566], [5.15, 8.938, 18.888], [10.266, 6.651, 18.745], [1.699, 8.43, 21.097], [5.194, 4.001, 18.66], [1.493, 0.425, 18.291], [1.02, 5.967, 14.831], [5.197, 1.746, 22.628], [5.199, 3.185, 21.1], [5.202, 8.431, 21.099], [1.693, 6.991, 22.627], [6.95, 9.842, 20.617], [10.445, 5.845, 22.203], [8.678, 1.68, 17.456], [1.922, 3.21, 18.947], [1.7, 3.183, 21.098], [3.447, 5.844, 22.205], [3.703, 6.1, 16.929], [8.698, 1.746, 22.627], [6.951, 4.59, 20.618], [10.389, 9.717, 18.422], [5.328, 2.991, 15.343], [9.478, 4.278, 16.478], [9.642, 10.35, 16.528], [8.845, 3.531, 12.204], [1.166, 8.492, 14.733], [5.371, 1.278, 12.818], [1.079, 7.214, 13.662], [5.198, 5.673, 13.066], [5.901, 4.192, 9.789], [7.018, 9.795, 18.654], [10.128, 5.531, 14.032], [3.622, 4.066, 13.252], [9.993, 6.96, 13.232], [3.849, 5.345, 14.088], [3.372, 9.73, 12.523], [1.605, 8.445, 19.032], [2.33, 3.334, 13.043]]}, "structure_after_r2SCAN": {"cell_angstrom": [10.5, 10.5, 28.0], "elements": "Si O O O O Si Si O O O Si O Si O O Si Si O Si Si O O O O O O O Si O O Si O O O O O O O Si O Si Si O O Si O Si O O O O Si O O O O Si O O O Si O O Si O O Si O O Si Si Si O Hf Hf O O O O O O O O Hf O Hf O O O O O Hf O Hf O Hf O O O O O Hf Hf O O Hf Hf O O O O O Hf Hf O O O O Hf Hf O O O O Hf Hf O O O O Hf Hf O O Hf Hf O Hf Hf O O O Hf O Mg O Be O O Be Be Be Mg Be Be O O O O O", "tags": "0000010110110111001010101011001011000011011001010110110111100001101001002212221211111122212121211221211122121112221111221221121112222221122122111111111111111111", "positions_angstrom": [[2.89, 8.423, 5.943], [7.888, 6.806, 6.291], [8.286, 2.009, 7.269], [9.665, 8.575, 5.795], [4.387, 8.602, 5.367], [7.445, 6.002, 15.195], [6.776, 9.222, 8.824], [4.268, 4.508, 9.678], [10.2, 4.044, 12.759], [8.072, 8.752, 7.96], [9.87, 9.891, 11.89], [9.395, 5.848, 10.897], [1.938, 3.24, 7.01], [6.938, 0.211, 9.488], [6.205, 5.678, 14.201], [8.451, 4.964, 9.892], [1.843, 8.073, 8.484], [3.144, 2.26, 6.53], [9.088, 7.142, 11.798], [1.388, 6.0, 6.485], [5.914, 2.472, 10.613], [4.971, 0.527, 5.778], [0.997, 9.919, 11.808], [1.742, 9.541, 5.586], [6.978, 5.068, 10.471], [8.966, 5.626, 8.479], [7.557, 7.259, 12.207], [5.991, 2.661, 12.268], [0.643, 9.047, 7.943], [0.4, 2.81, 6.706], [9.965, 1.899, 10.247], [2.182, 4.626, 6.247], [4.98, 3.902, 12.506], [7.516, 2.948, 12.672], [7.006, 9.18, 5.532], [5.868, 2.868, 6.222], [1.496, 6.551, 8.016], [10.315, 5.756, 6.187], [2.123, 8.759, 11.588], [6.392, 8.107, 9.93], [8.16, 8.385, 6.366], [4.818, 10.362, 12.069], [3.081, 3.336, 16.526], [10.125, 0.452, 6.315], [8.85, 5.644, 6.856], [0.801, 2.326, 11.046], [0.329, 9.528, 6.405], [2.25, 8.39, 10.006], [4.987, 1.571, 8.281], [9.045, 3.331, 10.349], [1.933, 7.407, 12.369], [9.874, 1.693, 7.287], [9.296, 0.733, 11.152], [4.541, 0.273, 10.512], [2.157, 7.042, 5.507], [5.022, 6.734, 11.932], [6.164, 7.751, 11.532], [1.801, 4.665, 10.955], [9.502, 8.528, 11.06], [5.635, 9.435, 7.697], [4.702, 1.822, 6.689], [6.578, 3.609, 8.583], [3.113, 8.473, 7.56], [1.133, 3.564, 12.054], [9.366, 9.74, 13.408], [1.97, 3.516, 8.595], [2.756, 4.292, 9.748], [10.328, 1.296, 8.772], [8.047, 4.34, 6.392], [5.624, 1.16, 9.676], [7.188, 3.207, 7.114], [5.518, 9.542, 6.084], [3.396, 1.734, 20.596], [10.396, 0.264, 21.989], [2.798, 9.634, 14.666], [6.892, 1.733, 20.601], [5.141, 4.221, 22.366], [5.147, 6.662, 22.417], [6.624, 5.441, 16.552], [5.148, 9.47, 22.362], [8.801, 5.121, 14.835], [3.871, 0.666, 17.43], [7.938, 7.535, 15.334], [3.304, 9.39, 18.252], [4.687, 10.117, 14.814], [1.874, 6.722, 16.199], [10.393, 4.262, 20.409], [10.39, 6.985, 20.604], [10.401, 9.513, 20.405], [7.628, 2.974, 16.529], [1.649, 9.468, 22.36], [3.144, 4.351, 18.248], [3.393, 4.262, 20.411], [5.22, 1.048, 16.016], [10.394, 1.736, 20.603], [7.123, 4.084, 18.138], [10.378, 2.316, 16.594], [3.394, 6.983, 20.606], [8.642, 4.221, 22.365], [8.912, 5.127, 17.816], [6.898, 6.981, 20.598], [1.787, 1.796, 16.981], [9.598, 8.601, 15.038], [5.936, 9.236, 12.2], [1.648, 1.409, 22.413], [3.397, 0.263, 21.988], [4.826, 4.674, 15.6], [8.64, 6.666, 22.424], [6.82, 0.337, 16.924], [8.879, 7.906, 18.802], [8.427, 2.702, 18.822], [3.4, 9.508, 20.406], [6.894, 5.515, 21.993], [8.642, 2.851, 20.891], [0.019, 7.542, 16.845], [1.363, 5.49, 17.786], [2.949, 8.513, 16.395], [2.045, 0.747, 15.228], [6.893, 0.266, 21.992], [8.644, 8.101, 20.889], [8.77, 0.04, 18.717], [1.642, 4.218, 22.365], [8.648, 9.474, 22.357], [5.093, 8.623, 18.687], [10.202, 6.308, 18.547], [1.644, 8.099, 20.889], [5.136, 3.688, 18.423], [1.439, 0.115, 18.082], [0.991, 5.768, 14.642], [5.142, 1.414, 22.419], [5.143, 2.853, 20.891], [5.147, 8.099, 20.89], [1.638, 6.66, 22.419], [6.895, 9.511, 20.408], [10.389, 5.514, 21.994], [8.624, 1.345, 17.25], [1.852, 2.897, 18.758], [1.645, 2.851, 20.889], [3.391, 5.513, 21.996], [3.669, 5.847, 16.847], [8.642, 1.414, 22.418], [6.895, 4.259, 20.41], [10.34, 9.394, 18.228], [5.239, 2.808, 15.153], [9.4, 3.952, 16.252], [9.613, 10.059, 16.352], [8.796, 3.494, 12.155], [1.137, 8.296, 14.619], [5.331, 1.236, 12.785], [1.043, 7.065, 13.554], [5.113, 5.633, 13.009], [5.877, 4.177, 9.786], [6.948, 9.477, 18.435], [10.081, 5.384, 13.915], [3.57, 3.979, 13.206], [9.92, 6.897, 13.196], [3.777, 5.271, 14.033], [3.35, 9.624, 12.449], [1.576, 8.124, 18.816], [2.301, 3.201, 13.038]]}, "run_times": ["melt and quench of 2 cells with the learned potential PET-MAD, 64 runs (160 atoms): 1,995 to 9,053 s each on 4 vCPUs (AMD EPYC, Intel Xeon).", "r²SCAN relaxation, 128 runs (160 atoms): 138 to 1,126 s each on 16 vCPUs (AMD EPYC, Intel Xeon).", "HSE06 single point, 4 runs (160 atoms): 583 to 738 s each on 16 vCPUs (Intel Xeon)."]}